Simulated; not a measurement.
{"formula": "K3MgV2F9", "space_group": "P-3m1", "property": "refractive index and optical absorption", "method": {"name": "r²SCAN+U by independent particles, moved to HSE06's gap, without excitons, local fields, phonons or spin–orbit coupling", "program": "dft", "known_error": "We have no test on magnets, and in our tests on 54 other crystals with direct gaps over 1.2 eV, it missed the refractive index measured below the gap by 3% on average."}, "notes": ["In a magnet one shift for all transitions is crude, and those within an ion's own shell, which colour many such crystals, are missing.", "The onsets share the error of HSE06's gap. In our tests on 44 magnetic insulators of 3d metals, HSE06 missed the measured gap, mostly an edge of absorption, by 0.7 eV on average, and was usually too wide.", "The remaining notes are on the crystal's structure and ground state.", "In our tests on five chlorides and bromides, the gap in r²SCAN with a U was up to 1.5 eV too narrow. We have tested no fluoride, whose gap may be several eV too narrow.", "r²SCAN+U can choose the wrong magnetic order, or give one to a crystal that really has none."], "values": {"refractive_index_at_long_wavelengths": 1.48, "electronic_permittivity": 2.18, "refractive_index_at_589_nm": 1.48, "birefringence_at_long_wavelengths": 0.0, "birefringence_at_589_nm": 0.0, "abbe_number": 82, "onset_of_direct_absorption_at_1_per_μm_eV": 5.82, "onset_above_band_gap_eV": 1.87, "onset_of_direct_absorption_at_10_per_μm_eV": 5.85, "direct_absorption_at_589_nm_per_μm": 0, "efficiency_of_an_ideal_solar_cell_0.5_μm_thick_by_direct_absorption_percent": 0.0}, "structure": {"cell": {"a": 5.769, "c": 7.077}, "sites": [["K", "1a", 0, 0, 0], ["K", "2d", "1/3", "2/3", 0.332], ["Mg", "1b", 0, 0, 0.5], ["V", "2d", "1/3", "2/3", 0.8269], ["F", "3e", 0.5, 0, 0], ["F", "6i", 0.1622, 0.8378, 0.6607]], "relaxed_in": "r²SCAN+U (U = 1 eV on V)", "starting_structure": "a calculated one from the Alexandria database"}, "ground_state": {"method": "r²SCAN+U", "program": "dft", "energy_above_hull_meV_per_atom": 0, "magnetic_order": "antiferromagnetic"}, "notes_on_the_results": {"notes": ["Every transition is moved up by 0.89 eV, which makes the least direct gap 4.04 eV, as in HSE06. The band gap in HSE06 is 3.95 eV, and without phonons nothing is absorbed between the two.", "The transition across r²SCAN+U's least direct gap, at Γ, is forbidden or nearly so: its Kane energy 2|p|²/m is under 0.01 eV. No transition at that point up to 3.0 eV higher has a mean Kane energy of 1 eV.", "Direct absorption that is under 1 per μm, but can still matter in a thick piece, begins at the least direct gap of 4.04 eV.", "The polarisations' onsets lie close together: their spread, from where one reaches 1 per μm to where all do, is 0.01 eV.", "Up to 11 eV, the mean ε₂, smoothed by 0.1 eV, has peaks of 0.67 at 5.9 eV, 0.18 at 8.0 eV, 0.75 at 9.5 eV and 1.6 at 10.5 eV."]}, "run_times": {"this_property": ["HSE06 single point with band energies (15 atoms, 36 k-points, bands at 3 k-points, spin-polarised): 45 s on 16 vCPUs (Intel Xeon).", "r²SCAN+U single point with independent-particle optics (15 atoms, 243 k-points, 118 bands, k·p interpolation between the k-points, spin-polarised): 51 s on 16 vCPUs (Intel Xeon).", "r²SCAN+U single point with independent-particle optics (15 atoms, 243 k-points, 1 k-point for the optics, 34 empty bands, spin-polarised): 28 s on 16 vCPUs (Intel Xeon).", "Together these used 33 vCPU-minutes."]}}